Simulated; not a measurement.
{"formula": "Y2Au3Al6", "space_group": "P-62m", "property": "electric field gradients and quadrupole couplings", "method": {"name": "r²SCAN", "program": "dft", "known_error": "These runs use's own PAW data, which differ from the ground state's."}, "notes": ["The gradients are for atoms at rest. Vzz is the tensor's principal value of largest size. A coupling is the size of eQVzz/h, for the isotope's tabulated quadrupole moment Q (Stone, IAEA, INDC(NDS)-0833, 2021). A site's number counts its element's sites in the structure's order.", "Spin–orbit coupling is left out, which can move the gradients at and beside Au. In our tests it moved some heavy elements' by next to nothing, and Bi's in Bi₂Se₃ by over half."], "caution": "Some of these results are doubtful; see the notes after them.", "values": {"sites": {"Y": {"Vzz_1e21_V_per_m2": -1.95, "asymmetry": 0.0}, "Au": {"Vzz_1e21_V_per_m2": 6.57, "asymmetry": 0.76, "Vzz_axis": "at right angles to c", "isotope": "197Au", "quadrupole_coupling_size_MHz": 86.9, "highest_NQR_line_MHz": 47.4}, "Al1": {"Vzz_1e21_V_per_m2": 1.75, "asymmetry": 0.83, "isotope": "27Al", "quadrupole_coupling_size_MHz": 6.19, "highest_NQR_line_MHz": 1.68}, "Al2": {"Vzz_1e21_V_per_m2": 2.31, "asymmetry": 0.23, "isotope": "27Al", "quadrupole_coupling_size_MHz": 8.2, "highest_NQR_line_MHz": 2.44}}}, "structure": {"cell": {"a": 7.727, "c": 4.191}, "sites": [["Y", "2c", "1/3", "2/3", 0], ["Au", "3g", 0.3728, 0, 0.5], ["Al", "3f", 0.1946, 0, 0], ["Al", "3g", 0.6983, 0, 0.5]], "relaxed_in": "r²SCAN", "starting_structure": "a calculated one from the Alexandria database"}, "ground_state": {"method": "r²SCAN", "program": "dft", "energy_above_hull_meV_per_atom": 33, "magnetic_order": "none"}, "notes_on_the_results": {"notes": ["At Au, a coarser mesh of k-points changes the gradient by 8%.", "By Löwdin's projections in the DFT code, Au's d orbitals hold 9.53 electrons, and dxy + dx²−y² − (dxz + dyz)/2 − dz² is −0.03, with z along the axis of Vzz. These counts move charge from anions to cations, so they compare only between sites with like neighbours, and to about 0.03 electron. A positive imbalance makes Vzz more positive, but uneven p orbitals, which aren't counted, often outweigh it.", "The gradient at Au is less sure than the known error says. Those of linear gold(I) were 11 to 38% too small, and those of square-planar gold(III) up to 1.9 mm/s off, most of all where the measured one is near zero.", "At Y, Al1 and Al2, a coarser mesh of k-points may change the gradient by up to a quarter, or by 0.04 × 10²¹ V/m² where it is small.", "Where the asymmetry is near 1, Vzz's sign and axis say little."]}, "run_times": {"this_property": ["r²SCAN single point with electric field gradients (11 atoms, 1,215 k-points): 2.7 min on 4 vCPUs (Intel Xeon).", "r²SCAN single point with electric field gradients on a coarser k-mesh as a check (11 atoms, 588 k-points): 30 s on 4 vCPUs (Intel Xeon).", "r²SCAN single point (11 atoms, 588 k-points): 31 s on 4 vCPUs (AMD EPYC).", "Together these used 15 vCPU-minutes."]}}